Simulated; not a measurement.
{"formula": "Mg6AgSn", "space_group": "P4/mmm", "property": "electric field gradients and quadrupole couplings", "method": {"name": "r²SCAN", "program": "dft", "known_error": "In our tests on 74 crystals, 83 quadrupole couplings of various elements lay typically 10% from the measured ones, and within 25% four times in five, though small ones can be far off."}, "notes": ["The gradients are for atoms at rest. Vzz is the tensor's principal value of largest size. A coupling is the size of eQVzz/h, for the isotope's tabulated quadrupole moment Q (Stone, IAEA, INDC(NDS)-0833, 2021). A site's number counts its element's sites in the structure's order.", "Spin–orbit coupling is left out, which can move the gradients at and beside Sn. In our tests it moved some heavy elements' by next to nothing, and Bi's in Bi₂Se₃ by over half."], "caution": "Some of these results are doubtful; see the notes after them.", "structure": {"cell": {"a": 4.366, "c": 8.833}, "sites": [["Mg", "1a", 0, 0, 0], ["Mg", "1b", 0, 0, 0.5], ["Mg", "4i", 0, 0.5, 0.2394], ["Ag", "1c", 0.5, 0.5, 0], ["Sn", "1d", 0.5, 0.5, 0.5]], "relaxed_in": "r²SCAN", "starting_structure": "a calculated one from the Alexandria database"}, "values": {"sites": {"Mg1": {"Vzz_1e21_V_per_m2": -0.1, "asymmetry": 0.0, "Vzz_axis": "along c", "isotope": "25Mg", "quadrupole_coupling_size_MHz": 0.474, "highest_NQR_line_MHz": 0.142}, "Mg2": {"Vzz_1e21_V_per_m2": -0.35, "asymmetry": 0.0, "Vzz_axis": "along c", "isotope": "25Mg", "quadrupole_coupling_size_MHz": 1.69, "highest_NQR_line_MHz": 0.507}, "Mg3": {"Vzz_1e21_V_per_m2": -0.12, "asymmetry": 0.67, "Vzz_axis": "at right angles to c", "isotope": "25Mg", "quadrupole_coupling_size_MHz": 0.567, "highest_NQR_line_MHz": 0.158}, "Ag": {"Vzz_1e21_V_per_m2": -1.89, "asymmetry": 0.0}, "Sn": {"Vzz_1e21_V_per_m2": 7.45, "asymmetry": 0.0}}}, "ground_state": {"method": "r²SCAN", "program": "dft", "energy_above_hull_meV_per_atom": 66, "magnetic_order": "none"}, "notes_on_the_results": {"notes": ["At Mg2, a coarser mesh of k-points changes the gradient by 10%.", "At Mg3, a coarser mesh of k-points changes the gradient by 7%.", "At Ag and Sn, a coarser mesh of k-points may change the gradient by up to a quarter, or by 0.04 × 10²¹ V/m² where it is small."]}, "run_times": {"this_property": ["r²SCAN single point with electric field gradients (8 atoms, 2,366 k-points): 10 s on 16 vCPUs (AMD EPYC).", "r²SCAN single point with electric field gradients (8 atoms, 1,152 k-points): 25 s on 4 vCPUs (Intel Xeon).", "Together these used 4.3 vCPU-minutes."]}}